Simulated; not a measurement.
{"formula": "LaIr4Ge6", "space_group": "I-42m", "property": "Bader charges", "method": {"name": "r²SCAN, with Bader's analysis of the density", "program": "our DFT code", "known_error": "In our tests on over 100 crystals, our DFT code's and VASP's mean charges of an element differed by 0.01 e in the median, and by about 0.3 e at most, in perchlorates, where our DFT code's match a calculation with all the electrons."}, "notes": ["A Bader charge is not an oxidation state: in a salt it's usually smaller, and in an alloy it also counts how the atoms share the space.", "Our own script averages the atoms' charges, and gives any maximum of the density on a bond between two like atoms of a non-metal or metalloid to those atoms.", "Electrons between the atoms, as in an electride, count as an atom's unless the density has a maximum there.", "The values leave out spin–orbit coupling."], "structure": {"cell": {"a": 6.689, "c": 8.94}, "sites": [["La", "2a", 0, 0, 0], ["Ir", "8i", 0.1817, 0.1817, 0.4115], ["Ge", "4c", 0, 0.5, 0], ["Ge", "8i", 0.1701, 0.1701, 0.693]], "relaxed_in": "r²SCAN", "starting_structure": "a calculated one from the Alexandria database"}, "values": {"mean_charges_e": {"La": 1.65, "Ir": -0.91, "Ge": 0.33}, "mean_basin_volumes_Å3": {"La": 20.1, "Ir": 20.3, "Ge": 16.4}}, "ground_state": {"method": "r²SCAN", "program": "our DFT code", "energy_above_hull_meV_per_atom": 32, "magnetic_order": "none"}, "run_times": {"this_property": ["Our DFT code, r²SCAN single point with Bader charges (11 atoms, 432 k-points): 43 s on 4 vCPUs (AMD EPYC)."]}}